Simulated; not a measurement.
{"formula": "CsH", "space_group": "Fm-3m", "property": "the elastic constants, and the bulk, shear and Young's moduli", "method": {"name": "small strains, starting from the crystal as relaxed in revPBE", "program": "our DFT code", "run_in": "revPBE", "as_run": ["Our DFT code strained the relaxed crystal, in revPBE."], "in_general": "The cell is strained slightly along each independent direction, its atoms are relaxed, and the elastic constants are read from the stresses, in the ground state's own method and magnetic order. The moduli are Hill's means for a dense polycrystal at 0 K. They say how a perfect crystal gives at first, and nothing of when it yields or breaks. Our DFT code, VASP or ABINIT gives the forces and stresses, and our own scripts fit the constants to them. Outside our DFT code they also relax the atoms, and they correct VASP's stress for its cutoff."}, "notes": ["Our DFT code strained the relaxed crystal, in revPBE."], "structure": {"cell": {"a": 6.612}, "sites": [["Cs", "4a", 0, 0, 0], ["H", "4b", 0.5, 0.5, 0.5]], "relaxed_in": "revPBE", "starting_structure": "a measured one from the Crystallography Open Database"}, "values": {"bulk_modulus_in_GPa": 8, "shear_modulus_in_GPa": 6, "Young's_modulus_in_GPa": 14}, "notes_on_the_results": {"notes": ["Elastic constants in GPa (atoms relaxed under strains of about 1%): C₁₁ = 15.7, C₁₂ = 3.5, C₄₄ = 5.9.", "A polycrystal, by Hill's mean: bulk modulus 7.6 GPa, shear modulus 6.0 GPa, Young's modulus 14.2 GPa, Poisson's ratio 0.19."]}, "run_times": {"this_calculation": ["Our DFT code, revPBE relaxation in a fixed cell for the elastic constants, 2 runs (2 atoms, 6×6×6 k-mesh, 1 step): 1 to 2 s each on 4 vCPUs (AMD EPYC)."]}}